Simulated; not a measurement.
{"formula": "YCu2", "space_group": "P6/mmm", "property": "relaxed structure and ground state", "method": {"name": "BLYP", "program": "dft", "in_general": "The crystal is relaxed with density functional theory in a plane-wave PAW code, using BLYP, a GGA functional, with spin. DFT starts from a learned potential's guess (PET-MAD or PET-OMat) where that lies near the starting structure, and from the starting structure too where the guess goes far. A few collinear magnetic orders are tried wherever a moment survives, and the relaxation keeps the starting symmetry unless such an order lowers it. All this is at 0 K, for perfectly ordered crystals, without zero-point energy, spin–orbit coupling, a Hubbard U or long-range dispersion forces."}, "values": {"volume_Å3_per_atom": 19.4, "density_g_per_cm3": 6.16, "formation_energy_eV_per_atom": -0.384, "band_gap_eV": 0.0, "magnetic_order": "none"}, "structure": {"cell": {"a": 4.287, "c": 3.657}, "sites": [["Y", "1a", 0, 0, 0], ["Cu", "2d", "1/3", "2/3", 0.5]], "relaxed_in": "BLYP", "starting_structure": "a measured one from the Crystallography Open Database", "before_relaxation": {"space_group": "Imma", "cell": {"a": 4.308, "b": 6.891, "c": 7.303}, "sites": [["Y", "4e", 0, 0.25, 0.046], ["Cu", "8h", 0, 0.052, 0.662]]}}, "measured": ["The calculation began from the structure of COD 2310298 (Kejriwal and Ryba, Acta Crystallographica 16, 853, 1963)."], "notes_on_the_results": {"notes": ["Relaxed YCu₂: space group P6/mmm, 3 atoms in the primitive cell, 19.40 Å³ per atom, 6.16 g/cm³", "The crystal began in space group Imma with 6 atoms in the primitive cell, and ended within 0.03 Å of this higher symmetry.", "Neighbours: Y has 12 Cu at 3.08 Å and 2 Y at 3.66 Å. Cu has 3 Cu at 2.48 Å and 6 Y at 3.08 Å.", "Formation energy: −0.384 eV per atom, from hcp Y (space group P6_3/mmc) and fcc Cu (space group Fm-3m).", "Magnetism: no moments. No lower state came from starting with parallel or opposed spins.", "Band gap (BLYP): none, so it is a metal. The density of states at the Fermi level, averaged over about 0.1 eV, is 0.56 per eV per atom."]}, "run_times": {"this_calculation": ["BLYP single point, 18 runs: from 2 s (3 atoms, 640 k-points, light settings) to 50 s (12 atoms, 128 k-points, spin-polarised, light settings) on 4 vCPUs, summing to 3.5 min.", "BLYP single point (12 atoms, 128 k-points, spin-polarised, light settings): 28 s on 16 vCPUs (AMD EPYC).", "BLYP relaxation, 4 runs: from 13 s (3 atoms, 810 k-points, 4 steps) to 79 s (6 atoms, 360 k-points, 9 steps) on 4 vCPUs, summing to 2.5 min.", "BLYP relaxation (6 atoms, 768 k-points, 6 steps): 38 s on 16 vCPUs (AMD EPYC).", "BLYP single point with band energies (3 atoms, 891 k-points, bands at 282 k-points): 7 s on 4 vCPUs (Intel Xeon).", "Together these used 42 vCPU-minutes."]}}